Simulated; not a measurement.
{"formula": "CdGeN2", "space_group": "Pna2_1", "property": "surface energy and band edges", "of": {"face": "(0 1 0)", "termination": "N, with CdGe at 0.22 Å beneath it as cut"}, "method": {"name": "r²SCAN on a slab, with HSE06 for the band edges that are marked so", "program": "dft", "known_error": "In our tests on ten faces, ionisation energies were on average 0.4 eV off in HSE06 and 0.8 in r²SCAN, and up to 1.1 and 1.7 too low (MgO), and seven faces' affinities 0.3 and 0.4 eV off on average, and up to 0.9 and 1.2; the surface energy is untested."}, "notes": ["The band edges are the crystal's own, and leave out the face's states in the gap.", "The cut breaks 6.6 Cd–N (2.27 Å) and 6.6 Ge–N (1.85 Å) bonds per nm², for the two new faces together.", "The slab is bare and stoichiometric. A learned potential (PET-OMat) chose its cut and starting positions, from which r²SCAN relaxed it, with its middle held. A reconstruction may have been missed.", "The remaining notes are on the crystal's structure and ground state.", "The gap in r²SCAN is typically 20 to 30% too narrow, by our tests."], "values": {"surface_energy_J_per_m2": 1.7, "ionisation_energy_eV": 6.12, "electron_affinity_eV": 4.68, "ionisation_energy_hse06_eV": 6.58, "electron_affinity_hse06_eV": 4.31, "gap_at_face_eV": 1.24, "filled_surface_states_above_valence_top_eV": 0.2, "tensile_surface_stress_averaged_over_directions_N_per_m": -0.5, "outer_atoms_move_out_from_slab_middle_A": {"N": 0.05}}, "structure": {"cell": {"a": 5.613, "b": 6.891, "c": 5.425}, "sites": [["Cd", "4a", 0.0789, 0.1236, 0], ["Ge", "4a", 0.0662, 0.6254, 0.0033], ["N", "4a", 0.0475, 0.5928, 0.3435], ["N", "4a", 0.1143, 0.1576, 0.4151]], "relaxed_in": "r²SCAN", "starting_structure": "a calculated one from the Materials Project", "slab": {"atoms": 48, "thickness_A": 20.7, "surface_cell": {"a": 5.43, "b": 5.61, "gamma": 90.0}}}, "ground_state": {"method": "r²SCAN", "program": "dft", "energy_above_hull_meV_per_atom": 0, "magnetic_order": "none"}, "notes_on_the_results": {"notes": ["Another cut of this face gives 1.62 J/m²."]}, "run_times": {"this_property": ["The learned potential PET-OMat, first guess at the structure, which DFT may not use (16 atoms): 8 s on 4 vCPUs (Intel Xeon).", "The learned potential PET-OMat, screening and relaxations of candidate slabs, 3 runs (at most 128 atoms): from 68 s (1 face) to 8.3 min (14 faces) on 16 vCPUs, summing to 12 min.", "r²SCAN relaxation in a fixed cell (32 atoms, 9 k-points, cell with vacuum, 6 steps): 45 s on 4 vCPUs (AMD EPYC 9R45).", "r²SCAN relaxation in a fixed cell, 7 runs (cell with vacuum): from 18 s (32 atoms, 9 k-points, 5 steps) to 1.9 min (80 atoms, 15 k-points, 5 steps) on 16 vCPUs (AMD EPYC), summing to 5.0 min.", "r²SCAN single point, 12 runs: from 22 s (32 atoms, 30 k-points, cell with vacuum) to 20 min (160 atoms, 35 k-points, cell with vacuum) on 16 vCPUs, summing to 38 min.", "r²SCAN single point, 11 runs: from 12 s (16 atoms, 4×4×4 k-mesh) to 80 s (32 atoms, 16 k-points, cell with vacuum) on 4 vCPUs, summing to 9.0 min.", "r²SCAN single point with band energies, 4 runs (cell with vacuum): from 66 s (48 atoms, 16 k-points, bands at 28 k-points) to 4.3 min (80 atoms, 24 k-points, bands at 22 k-points) on 16 vCPUs (AMD EPYC), summing to 8.1 min.", "r²SCAN single point with band energies, 2 runs (16 atoms, bands at 1 k-point): 13 s (36 k-points) and 21 s (90 k-points) on 4 vCPUs (AMD EPYC).", "HSE06 single point with band energies (16 atoms, 90 k-points, bands at 1 k-point): 72 s on 16 vCPUs (AMD EPYC).", "HSE06 single point, 4 runs (cell with vacuum): from 5.0 min (32 atoms, 9 k-points) to 23 min (48 atoms, 6 k-points) on 16 vCPUs (AMD EPYC), summing to 40 min.", "Together these used 28 vCPU-hours.", "These runs were for 6 cuts of its faces together."]}}